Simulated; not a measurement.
{"formula": "AgZnPO4", "space_group": "P2_1/c", "property": "vacancy", "of": {"defect": "O vacancy", "site": ["O", "4e", 0.4771, 0.5371, 0.7237], "charge": 0}, "method": {"name": "r²SCAN supercell, relaxed in a fixed cell", "program": "dft", "known_error": "In 25 pure metals the vacancy's energy was 0.3 eV from the measured one on average and up to 1.1 eV off, and O's in twelve oxides 0.8 eV and up to 1.9; no alloy or metallic compound was checked, and of magnetic compounds only two oxides, whose O vacancies were 0.3 and 0.9 eV too high."}, "notes": ["It is in a supercell of 112 atoms that repeats every 12.5 Å.", "In the compound the chemical potential of O is at most its element's, and wherever it is lower, the vacancy costs less by as much.", "Only the neutral defect was calculated, though in a crystal with a gap a charged one may cost less.", "An element's sites are numbered in the order in which the structure lists them.", "The remaining notes are on the crystal's structure and ground state.", "r²SCAN puts Cu's and Ag's filled d levels too high, so such a compound's gap is typically 0.8 to 1.5 eV too narrow, and can close."], "values": {"formation_energy_with_its_atom_put_in_its_element_eV": 3.85, "the_same_with_no_atom_moved_eV": 4.91, "element_as": "O₂ molecules", "change_of_net_moment_muB": 0.0}, "structure": {"cell": {"a": 5.119, "b": 10.447, "c": 8.871, "beta": 124.08}, "sites": [["Ag", "4e", 0.1705, 0.1058, 0.4843], ["Zn", "4e", 0.3429, 0.6579, 0.5262], ["P", "4e", 0.3853, 0.1059, 0.2066], ["O", "4e", 0.0709, 0.1221, 0.1905], ["O", "4e", 0.3509, 0.671, 0.1155], ["O", "4e", 0.351, 0.1645, 0.0377], ["O", "4e", 0.4771, 0.5371, 0.7237]], "relaxed_in": "r²SCAN", "starting_structure": "a measured one from the Crystallography Open Database"}, "ground_state": {"method": "r²SCAN", "program": "dft", "energy_above_hull_meV_per_atom": 0, "magnetic_order": "none"}, "notes_on_the_results": {"notes": ["Of the sites that DFT relaxed, the cheapest is O4.", "Relaxing moves the nearest atom, P, by 0.27 Å inwards. The distances that shorten by 0.4 Å or more, to under 3.6 Å, are 1 Ag–P from 3.25 to 2.38 Å, 1 O–Zn from 3.37 to 2.00 Å, 1 Ag–Ag from 3.91 to 3.41 Å, 1 Ag–O from 3.78 to 3.18 Å, 1 Ag–O from 4.51 to 3.31 Å, 1 Ag–O from 4.06 to 3.36 Å and 4 more, which may include new bonds. Further out, 2 O move by 0.7 to 1.3 Å.", "The crystal's gap in r²SCAN is 2.26 eV, and the vacancy leaves no level deep in it, and no free electrons or holes. Its filled levels lie up to about 0.2 eV above the valence band, so any electrons that it frees lie there or lower.", "A learned potential (PET-OMat) gave DFT its first guesses, and found no other low minimum by pushing the atoms around this vacancy. From the undistorted crystal, DFT reached the same energy. Also relaxed: O2, 0.24 eV higher (its largest move is Ag's 1.22 Å and its shortest new contact is Ag–P at 2.37 Å); O3, 0.25 eV higher (its largest move is O's 0.47 Å and its shortest new contact is P–Zn at 2.39 Å); O1 from its first guess, 0.31 eV higher (its largest move is O's 0.49 Å and its shortest new contact is P–Zn at 2.40 Å); O1 from a pushed guess, 0.55 eV higher.", "The remaining notes are on the crystal's structure and ground state.", "An estimate puts this formula's other structure higher. It rests on a stored DFT result in the DFT code's r²SCAN+rVV10, shifted by a fit to the scale of the DFT code's r²SCAN. Only the shift depends on a structure that a learned potential relaxed."]}, "run_times": {"this_property": ["The learned potential PET-OMat, relaxations of a supercell with a vacancy (111 atoms, 4 defect positions): 3.4 min on 16 vCPUs (Intel Xeon).", "r²SCAN relaxation in a fixed cell, 10 runs (4 k-points): from 36 s (112 atoms, 5 steps) to 1.8 min (111 atoms, 17 steps) on 16 vCPUs, summing to 9.9 min.", "r²SCAN single point, 24 runs: from 14 s (28 atoms, 64 k-points) to 83 s (111 atoms, 4 k-points, spin-polarised) on 16 vCPUs (Intel Xeon), summing to 19 min.", "r²SCAN single point (28 atoms, 16 k-points): 20 s on 4 vCPUs (Intel Xeon).", "Together these used 8.7 vCPU-hours.", "Its runs, timed or not, include those on the perfect crystal, but not any shared ones behind its element's energy."]}}